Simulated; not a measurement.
{"formula": "YSc3Se4", "space_group": "Cmmm", "property": "optical response and colour of a metal", "method": {"name": "r²SCAN", "program": "dft", "known_error": "In our tests on 21 metals, its reflectance near 633 nm missed the measured one by 4 percentage points in the median, but by 19 to 28 in copper, TiN and AuAl₂, and in an earlier test by 38 in VN."}, "notes": ["The spectrum is that of independent particles, without local fields or spin–orbit coupling. The free electrons' damping isn't calculated, but taken as 0.1 eV. The transitions between bands are smeared by 0.1 eV, and their lifetimes, which would smooth peaks and dips, are left out.", "A reflectance is a flat surface's at normal incidence, and the colour is that of its mirror reflection in daylight. They and ε are means over polarisations. The film is free-standing and has that mean ε, and the sunlight is AM1.5G. The sphere is far smaller than the wavelength, and a value for a range is a mean over photon energy. The dip is the lowest clear local minimum from 390 to 750 nm, and its place is only rough.", "The lowest plasmon is taken as the first energy at which ε₁ rises through zero with an ε₂ under 2, or under 5 if that zero is sharp. The strongest peak of energy loss can lie far higher."], "values": {"unscreened_plasma_energy_of_free_electrons_eV": 5.64, "polarisation_of_plasmon_and_onset": "none, as they are those of the mean ε", "lowest_plasmon_eV": 2.57, "interband_onset_eV": null, "width_of_clear_window_above_plasmon_eV": 0.0, "reflectance_percent": {"450 nm": 8, "550 nm": 39, "633 nm": 63, "650 nm": 67}, "permittivity_at_633_nm": {"ε1": -3.7, "ε2": 2.5}, "dip_in_reflectance": {"wavelength_nm": 420, "reflectance_percent": 6}, "interband_ε2": {"0.5 eV": 8.2, "0.75 eV": 3.7, "1 eV": 3.0, "1.25 eV": 2.5, "1.5 eV": 2.2, "2 eV": 2.1, "3 eV": 1.1, "5 eV": 7.3}, "plasmonic_quality_−ε1/ε2_at_633_nm": 1.5, "colour_CIELAB": {"L*": 71, "a*": 9, "b*": 52, "C*": 52}, "sunlight_absorbed_by_an_opaque_piece_percent": 36, "daylight_through_a_10_nm_film_percent": 77, "width_of_hyperbolic_range_eV": 0.0, "absorption_of_a_small_sphere_in_water_um2_per_um3": {"400 to 700 nm": 43, "700 to 1350 nm": 8.7}, "mean_interband_ε2_from_800_to_2500_nm": 3.4}, "structure": {"cell": {"a": 7.842, "b": 11.08, "c": 3.918}, "sites": [["Y", "2a", 0, 0, 0], ["Sc", "2b", 0.5, 0, 0], ["Sc", "4f", 0.25, 0.25, 0.5], ["Se", "4h", 0.2606, 0, 0.5], ["Se", "4i", 0, 0.2553, 0]], "relaxed_in": "r²SCAN", "starting_structure": "a calculated one from the Alexandria database"}, "ground_state": {"method": "r²SCAN", "program": "dft", "energy_above_hull_meV_per_atom": 37, "magnetic_order": "none"}, "notes_on_the_results": {"notes": ["The free electrons' plasma energy is 5.64 eV (5.7 along a, 5.7 along b and 5.6 along c). With the transitions between bands, the lowest plasmon lies at 2.57 eV, where the mean ε₁ rises through zero and ε₂, with the free electrons' part, is 1.9. By axis, the lowest plasmons are: 2.59 eV along a, 2.57 eV along b and 2.56 eV along c.", "Up to 8 eV, the mean ε₂ of the transitions between bands has a local peak of 8.4 at 5.5 eV. It is already over 1 at 0.3 eV, the lowest energy that is looked at, so no onset is given. But it falls under 1 higher up. Counting only energies below 5 eV, it stays there longest from 3.03 eV, and that stretch ends at 3.41 eV. It is over 1 at the plasmon, so no clear window, in which it would stay under 1, opens there.", "At 633 nm, depending on the polarisation, it reflects 64% along a, 62% along b and 64% along c, a contrast of 2 points.", "Between 0.5 and 5 eV, a small sphere of it in water absorbs with its most prominent peak at 2.01 eV, where its cross-section for each volume is 87 μm² per μm³ and ε is −3.3 + 2.4i for the polarisation that absorbs most. The sphere's plasmon needs ε₁ near −3.5 and a small ε₂.", "From 7.12 eV to 7.64 eV, ε₁ is negative for one polarisation and positive for another, and that is the widest of several such stretches. But to count as hyperbolic it has to be larger in size than ε₂ in both, and no such range is 0.05 eV wide. Within that stretch it comes nearest at 7.20 eV, where ε is 0.86 + 6.9i along a, −0.16 + 7.0i along b and 0.11 + 6.8i along c."]}, "run_times": {"this_property": ["r²SCAN single point with independent-particle optics (8 atoms, 336 k-points, 84-point k-mesh for the optics, 125 bands, k·p interpolation between the k-points): 92 s on 4 vCPUs (AMD EPYC)."]}}